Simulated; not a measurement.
{"formula": "CrB2", "space_group": "P6/mmm", "property": "sound speeds, the Debye temperature, and rough estimates of the thermal conductivity", "method": {"name": "Christoffel's equation for sound, starting from the crystal as relaxed in vdW-DF-cx", "program": "VASP 6.6.1", "run_in": "vdW-DF-cx", "by_quantity": ["Debye temperature, longitudinal speed of sound, transverse speed of sound: vdW-DF-cx, from the elastic constants"], "in_general": "The elastic constants, from strained cells in the ground state's own method, give the speeds and the Debye temperature. Cahill's model gives the conductivity of a glass, and Slack's formula a rough one for the crystal, with no scattering calculated and the anharmonicity guessed from Poisson's ratio. In our test on 51 measured crystals, with r²SCAN's elastic constants, Slack's was typically off by a factor of 2.6, either way. The ground state's own program gives the stresses. Our own scripts fit the elastic constants to them, and apply the published formulas."}, "structure": {"cell": {"a": 2.95, "c": 3.022}, "sites": [["Cr", "1a", 0, 0, 0], ["B", "2d", "1/3", "2/3", 0.5]], "relaxed_in": "vdW-DF-cx", "starting_structure": "a measured one from the Crystallography Open Database"}, "values": {"longitudinal_sound_speed_of_a_polycrystal_in_km/s": 9.88, "shear_sound_speed_of_a_polycrystal_in_km/s": 6.01, "Debye_mean_of_the_sound_speeds_in_km/s": 6.6, "highest_sound_speed_in_any_direction_in_km/s": 10.72, "lowest_sound_speed_in_any_direction_in_km/s": 5.44, "acoustic_impedance_of_a_polycrystal_in_MRayl": 53.0, "Debye_temperature_from_the_elastic_constants_in_K": 1001, "least_lattice_thermal_conductivity_at_300_K_by_Cahill's_model_in_W/(m_K)": 1.87, "lattice_thermal_conductivity_at_300_K_by_Slack's_formula_in_W/(m_K)": null}, "notes_on_the_results": {"notes": ["Sound, from the elastic constants by VASP's vdW-DF-cx: in a polycrystal 9.88 km/s lengthwise and 6.01 in shear, from a bulk modulus of 265 GPa, a shear modulus of 194 GPa and a density of 5.37 g/cm³. Its acoustic impedance is 53.0 MRayl.", "The three waves' speeds in km/s are 10.72, 6.63 and 5.44 along a; 9.08, 5.44 and 5.44 along c. Over all directions they range from 5.44 to 10.72.", "Debye temperature: 1001 K, from a mean speed of 6.60 km/s, which is over the single crystal's directions and weights the slowest waves most.", "Cahill's model gives 1.87 W/(m K) at 300 K for the conductivity that its lattice would have as a glass, which is roughly the least that it could have.", "In vdW-DF-cx it is a metal, whose electrons carry and scatter heat, so Slack's estimate is left out."]}, "run_times": {"this_calculation": ["The learned potential PET-OMat, finite-difference Hessian to precondition DFT's relaxation, 7 runs (12 atoms): 8 to 9 s each on 4 vCPUs (AMD EPYC), summing to 58 s.", "VASP, vdW-DF-cx relaxation in a fixed cell for the elastic constants, 7 runs (12 atoms, 2,090 k-points, spin-polarised): from 12 min (2 steps) to 41 min (3 steps) on 16 vCPUs, summing to 3.8 h.", "Together these used 61 vCPU-hours."]}}